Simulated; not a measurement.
{"formula": "Sc2NiAu3", "space_group": "P4mm", "property": "optical response and colour of a metal", "method": {"name": "r²SCAN", "program": "dft", "known_error": "In our tests on 21 metals, its reflectance near 633 nm missed the measured one by 4 percentage points in the median, but by 19 to 28 in copper, TiN and AuAl₂, and in an earlier test by 38 in VN."}, "notes": ["The spectrum is that of independent particles, without local fields or spin–orbit coupling. The free electrons' damping isn't calculated, but taken as 0.1 eV. The transitions between bands are smeared by 0.1 eV, and their lifetimes, which would smooth peaks and dips, are left out.", "A reflectance is a flat surface's at normal incidence, and the colour is that of its mirror reflection in daylight. They and ε are means over polarisations. The film is free-standing and has that mean ε, and the sunlight is AM1.5G. The sphere is far smaller than the wavelength, and a value for a range is a mean over photon energy.", "r²SCAN puts the filled d bands of Au too high, so any transitions from them begin too low, in a true metal by some tenths of an eV.", "The lowest plasmon is taken as the first energy at which ε₁ rises through zero with an ε₂ under 2, or under 5 if that zero is sharp. The strongest peak of energy loss can lie far higher. Over 8 eV ε₁ often grazes zero, so the plasmon can be many eV wide, and another zero could have counted. Its energy hasn't been tested against measurement."], "structure": {"cell": {"a": 3.462, "c": 8.644}, "sites": [["Sc", "1a", 0, 0, 0], ["Sc", "1b", 0.5, 0.5, 0.4796], ["Ni", "1a", 0, 0, 0.3267], ["Au", "1a", 0, 0, 0.6429], ["Au", "1b", 0.5, 0.5, 0.1668], ["Au", "1b", 0.5, 0.5, 0.8306]], "relaxed_in": "r²SCAN", "starting_structure": "a calculated one from the Open Quantum Materials Database"}, "values": {"unscreened_plasma_energy_of_free_electrons_eV": 4.27, "least_unscreened_plasma_energy_over_polarisations_eV": 4.19, "polarisation_of_plasmon_and_onset": "none, as they are those of the mean ε", "lowest_plasmon_eV": 11.66, "interband_onset_eV": null, "reflectance_percent": {"450 nm": 48, "550 nm": 48, "633 nm": 42, "650 nm": 41}, "permittivity_at_633_nm": {"ε1": 11, "ε2": 13}, "interband_ε2": {"0.5 eV": 23, "0.75 eV": 15, "1 eV": 15, "1.25 eV": 13, "1.5 eV": 12, "2 eV": 13, "3 eV": 15, "5 eV": 9.5}, "colour_CIELAB": {"L*": 74, "a*": -5, "b*": -2, "C*": 5}, "sunlight_absorbed_by_an_opaque_piece_percent": 51, "daylight_through_a_10_nm_film_percent": 24, "width_of_hyperbolic_range_eV": 0.0, "absorption_of_a_small_sphere_in_water_um2_per_um3": {"400 to 700 nm": 11, "700 to 1350 nm": 7.8}, "mean_interband_ε2_from_800_to_2500_nm": 15}, "ground_state": {"method": "r²SCAN", "program": "dft", "energy_above_hull_meV_per_atom": 75, "magnetic_order": "none"}, "notes_on_the_results": {"notes": ["The free electrons' plasma energy is 4.27 eV (4.3 across c and 4.2 along c). The mean ε₁ first rises through zero at 1.16 eV, but with an ε₂ of 14 that is too damped to count as a plasmon. The lowest zero that is sharp, or has little loss, is the plasmon at 11.66 eV.", "Up to 8 eV, the mean ε₂ of the transitions between bands has a local peak of 20 at 2.4 eV. It is already over 1 at 0.3 eV, the lowest energy that is looked at, so no onset is given. A clear window, in which it stays under 1 just above the plasmon, is looked for only where the plasmon lies under 5 eV.", "Between 0.5 and 5 eV, a small sphere of it in water absorbs with its most prominent peak at 1.40 eV, where its cross-section for each volume is 8.6 μm² per μm³ and ε is 3.6 + 13i for the polarisation that absorbs most. By 5 eV that cross-section has risen further, to 53. The sphere's plasmon needs ε₁ near −3.5 and a small ε₂.", "From 3.36 eV to 4.29 eV, ε₁ is negative for one polarisation and positive for another, and that is the widest of several such stretches. But to count as hyperbolic it has to be larger in size than ε₂ in both, and no such range is 0.05 eV wide. Within that stretch it comes nearest at 3.52 eV, where ε is −1.9 + 13i across c and 2.5 + 13i along c."]}, "run_times": {"this_property": ["r²SCAN single point with independent-particle optics (6 atoms, 588 k-points, 147-point k-mesh for the optics, 97 bands, k·p interpolation between the k-points): 73 s on 4 vCPUs (Intel Xeon)."]}}